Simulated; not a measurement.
{"formula": "MgSn(BO3)2", "space_group": "R-3", "property": "lattice thermal conductivity", "of": {"temperature_K": 300}, "method": {"name": "the phonons' Boltzmann equation with three-phonon, four-phonon and isotope scattering, and wave-like tunnelling between branches, on forces from r²SCAN", "program": "The DFT code, phono3py 4.13 and FourPhonon 1.3, with our own scripts for the force constants", "known_error": "In our test of r²SCAN near 300 K on 44 crystals that are bonded in three dimensions, it lay typically 13% above single crystals' measured values and 50% above polycrystals', and one in ten was off by a factor of 2."}, "notes": ["The crystal is taken as perfectly ordered, and any mixing of its elements on one kind of site, as in a solid solution, would usually lower the conductivity, and greatly if their masses differ widely.", "The conductivity is a mean over directions, for the perfect lattice as it is at 0 K, whether or not that survives to this temperature.", "The force constants were fitted to the forces in 142 randomly displaced supercells, with Born charges found by perturbation theory with r²SCAN.", "The strongest bonds set the cubic forces' share, which says little of a loosely held atom.", "The carriers' medians are weighted by the heat that each mode carries, and that of the free path needn't be the product of the other two. These medians follow whichever modes still carry the heat, so more scattering can raise them.", "Branches are counted from the lowest at each wavevector.", "The phonons' mesh has 1,089 wavevectors, and a listed mode's share of the heat is that of all its equivalent wavevectors together. The modes nearest Γ also stand for the longer waves that the mesh misses, so their shares, and those of the lowest frequencies, depend on the mesh.", "Tunnelling between branches is in the conductivity, and is left out of the shares of the heat and of the medians.", "The grains' walls are taken to scatter every phonon. The values by axis within one grain have the bulk crystal's tunnelling.", "Wavevectors q are in the reciprocal axes of the conventional cell.", "The values leave out spin–orbit coupling.", "The remaining notes are on the crystal's structure and ground state.", "The gap in r²SCAN is typically 20 to 30% too narrow, by our tests."], "values": {"conductivity_W_per_m_K": 16, "conductivity_by_axis_W_per_m_K": {"a": 18, "b": 18, "c": 12}, "isotopically_pure_conductivity_W_per_m_K": 17, "conductivity_in_100_nm_grains_W_per_m_K": 9.2, "conductivity_by_axis_within_one_100_nm_grain_W_per_m_K": {"a": 10, "b": 10, "c": 6.5}, "frequency_below_which_heat_is_carried_in_100_nm_grains_cm-1": {"50%": 122, "90%": 297}, "percent_of_heat_by_the_lowest_three_branches_in_100_nm_grains": 72, "lattice_thermal_diffusivity_mm2_per_s": 6.0, "isochoric_heat_capacity_MJ_per_m3_K": 2.64, "heat_carriers": {"median_free_path_nm": 58, "median_speed_km_per_s": 4.0, "median_lifetime_ps": 13, "percent_of_heat_capacity_that_carries_half_the_heat": 1.1}, "frequency_below_which_heat_is_carried_cm-1": {"50%": 95, "90%": 260}, "percent_of_heat_by_frequency_cm-1": {"0 to 50": 21, "50 to 100": 32, "100 to 150": 26, "150 to 200": 4, "200 to 250": 6, "250 to 300": 6, "300 to 350": 3, "over 350": 3}, "percent_of_heat_by_branch": {"1": 24, "2": 34, "3": 24, "4": 2, "5": 2, "6": 3, "7 to 30": 10}, "modes_that_carry_the_most_heat": [{"branch": 2, "at": "q = (1/11, 0, 0)", "equivalent_wavevectors": 6, "frequency_cm-1": 38, "speed_km_per_s": 5.2, "lifetime_ps": 88, "percent_of_heat": 6.4}, {"branch": 3, "at": "q = (1/11, 0, 0)", "equivalent_wavevectors": 6, "frequency_cm-1": 65, "speed_km_per_s": 8.4, "lifetime_ps": 29, "percent_of_heat": 5.5}, {"branch": 2, "at": "q = (1/11, 0, 1/3)", "equivalent_wavevectors": 6, "frequency_cm-1": 45, "speed_km_per_s": 4.3, "lifetime_ps": 92, "percent_of_heat": 4.0}, {"branch": 3, "at": "q = (0, 0, 1/3)", "equivalent_wavevectors": 2, "frequency_cm-1": 49, "speed_km_per_s": 6.5, "lifetime_ps": 84, "percent_of_heat": 3.5}, {"branch": 1, "at": "q = (0, 1/11, 1/3)", "equivalent_wavevectors": 6, "frequency_cm-1": 47, "speed_km_per_s": 4.4, "lifetime_ps": 58, "percent_of_heat": 2.7}, {"branch": 3, "at": "q = (0, 1/11, 1/3)", "equivalent_wavevectors": 6, "frequency_cm-1": 74, "speed_km_per_s": 6.9, "lifetime_ps": 20, "percent_of_heat": 2.3}, {"branch": 1, "at": "q = (1/11, 0, 1/3)", "equivalent_wavevectors": 6, "frequency_cm-1": 42, "speed_km_per_s": 4.2, "lifetime_ps": 49, "percent_of_heat": 2.1}, {"branch": 3, "at": "q = (1/11, 0, 1/3)", "equivalent_wavevectors": 6, "frequency_cm-1": 81, "speed_km_per_s": 7.5, "lifetime_ps": 12, "percent_of_heat": 1.6}], "heat_capacity_weighted_anharmonic_linewidth_percent_of_frequency": 0.78, "cubic_forces_at_classical_thermal_displacements_percent_of_harmonic": 13, "four_phonon_percent_of_heat_carrying_phonons_scattering": 3, "tunnelling_percent_of_conductivity": 2}, "structure": {"cell": {"a": 4.715, "c": 14.937}, "sites": [["Mg", "3a", 0, 0, 0], ["Sn", "3b", 0, 0, 0.5], ["B", "6c", 0, 0, 0.248], ["O", "18f", 0.0024, 0.2932, 0.2485]], "relaxed_in": "r²SCAN", "starting_structure": "a calculated one from the Materials Project"}, "ground_state": {"method": "r²SCAN", "program": "dft", "energy_above_hull_meV_per_atom": 0, "magnetic_order": "none"}, "notes_on_the_results": {"notes": ["The conductivity would be 3% higher without four-phonon scattering, and unchanged in the relaxation-time approximation.", "Our own correction for the longest sound waves, which phono3py's mesh samples poorly, gives 13% of the conductivity.", "By the fitted force constants, the lowest optical mode at Γ is 217 cm⁻¹, with 63% of its kinetic energy on O and 26% on Sn; and the lowest mode of the waves that double the cell, at q = (0, 0, 3/2), is 101 cm⁻¹, moving the atoms mostly perpendicular to c, with 63% of its kinetic energy on Sn and 30% on O.", "A separate calculation of its harmonic spectrum, by frozen waves, found no imaginary mode at its own wavevectors."]}, "run_times": {"this_property": ["Drawing of randomly displaced supercells: 2 s on 4 vCPUs (AMD EPYC).", "r²SCAN single point, 132 runs: from 6 s (30 atoms, 9 k-points) to 28 s (50 atoms, 9 k-points) on 4 vCPUs (AMD EPYC), summing to 30 min.", "r²SCAN single point, 14 runs (50 atoms, 12 k-points): 6 to 12 s each on 16 vCPUs (AMD EPYC), summing to 2.0 min.", "r²SCAN DFPT permittivity and Born charges with their ground state (10 atoms, 100 k-points, further k-points of its own for the field's response): 7 s on 16 vCPUs (AMD EPYC).", "phono3py and FourPhonon, phonon Boltzmann transport with three-phonon scattering and randomly sampled four-phonon processes, after a fit of force constants to given forces (10 atoms, 1,089 three-phonon q-points): 4.4 min on 16 vCPUs (AMD EPYC).", "Together these used 3.7 vCPU-hours."]}}